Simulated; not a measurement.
{"formula": "Hf4Fe3Ir", "space_group": "Pmmm", "property": "magnetic moments under pressure", "method": {"name": "r²SCAN, from cells of slightly less and more volume with the shape and atoms relaxed, at 0 K", "program": "dft", "known_error": "In our tests of r²SCAN on three strongly magnetic metals, the net moment's fall with pressure was within 12% of the measured one in two of them, but three times too small in YFe₂, and in 29 crystals whose d ln m/d ln V was 1 or more, another meta-GGA found no magnetic order in half, and typically differed by a factor of two in the rest."}, "notes": ["The values leave out spin–orbit coupling.", "The remaining notes are on the crystal's structure and ground state.", "r²SCAN puts the magnetic metals Cr, Fe and Co too low in energy beside many of their compounds, so one that has been made can seem unstable, most of all where that element is among its competing phases.", "r²SCAN can give a metal moments that are too large, or that the real one lacks, and can choose the wrong order."], "caution": "The crystal's structure or ground state is in some doubt; see the notes after the results.", "values": {"log_moment_slope_with_log_volume": 2.35, "hydrostatic_bulk_modulus_GPa": 172}, "structure": {"cell": {"a": 3.199, "b": 4.494, "c": 8.943}, "sites": [["Hf", "1a", 0, 0, 0], ["Hf", "1c", 0, 0, 0.5], ["Hf", "2r", 0, 0.5, 0.2411], ["Fe", "1f", 0.5, 0.5, 0], ["Fe", "2s", 0.5, 0, 0.2508], ["Ir", "1h", 0.5, 0.5, 0.5]], "relaxed_in": "r²SCAN", "starting_structure": "a calculated one from the Alexandria database"}, "ground_state": {"method": "r²SCAN", "program": "dft", "energy_above_hull_meV_per_atom": 68, "magnetic_order": "antiferromagnetic"}, "notes_on_the_results": {"notes": ["With 2% less and more volume (steps of 0.02 in ln V), and the shape and atoms relaxed, in the same magnetic order, the pressure changes by +3.59 and −3.27 GPa, which is a bulk modulus of 172 GPa. Each 1% of volume changes a by 0.34%, b by 0.31% and c by 0.35%.", "The integral of the spin density's size, which is 0.64 μB per atom, changes by −4.56% when squeezed and by +4.86% when stretched, so d ln m/d ln V is 2.35.", "The remaining notes are on the crystal's structure and ground state.", "In its magnetic order, a distortion strains the crystal by up to 0.9% and shifts atoms by up to 0.01 Å, which is averaged out in the structure that is given."]}, "run_times": {"this_property": ["r²SCAN relaxation in a fixed cell, 7 runs (16 atoms, 352 k-points, spin-polarised): from 1.8 min (1 step) to 4.6 min (4 steps) on 16 vCPUs (Intel Xeon), summing to 22 min."]}}